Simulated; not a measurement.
{"formula": "VCr2Pt8", "space_group": "Immm", "property": "relaxed structure and formation energy", "method": {"name": "r²SCAN", "program": "our DFT code", "known_error": "On magnetic metals in our tests, it missed measured formation enthalpies by 0.08 eV per atom and volumes by 2% on average. Its competing phases and elements may have used any of our builds. Put on one zero, their energies agreed within 0.13 meV per atom in nine of ten, but about one magnetic run in fifty ended in another state."}, "notes": ["A learned potential took the relaxation's first steps, and DFT finished it. No distortion of lower symmetry was looked for, except any that an order of spins or orbitals brings, so the crystal may be unstable against one.", "The values with spin–orbit coupling rest on a further run, with no atom moved and the spins started along c. All the others leave it out. In our tests on six compounds, our DFT code and VASP differed by 0.01 eV per atom on average in the coupling's effect on the formation energy.", "The hull is built from a list of measured and predicted phases of these elements, in the same method. Most of those were relaxed by a learned potential and then loosely by DFT, which in a few left the potential's cell as it was.", "In our tests the cohesive energies of 22 transition metals missed by 0.4 eV per atom on average, and a compound carries its elements' errors in proportion.", "The states at the Fermi level are averaged over about 0.1 eV.", "A label such as Pt1 counts that element's sites, in the structure's order.", "The formation energy is relative to bcc V, antiferromagnetic bcc Cr and fcc Pt.", "Our list of phases has no other structure of this formula, so none was compared.", "r²SCAN puts the magnetic metals Cr, Fe and Co too low in energy beside many of their compounds, so one that has been made can seem unstable, most of all where that element is among its competing phases. In our tests, the formation energies of CoSb, Co₂P, Zr₂Co, HfCo₂, FeGe, FeSi and Cr₃Si lay about 0.1 to 0.2 eV per atom above measured ones, but those of Pt's alloys with Cr or Fe (CrPt₃, FePt, FePt₃ and Fe₃Pt) lay about as far below.", "r²SCAN can give a metal moments that are too large, or that the real one lacks, and can choose the wrong order."], "values": {"formation_energy_eV_per_atom": -0.337, "energy_above_hull_meV_per_atom": 100, "cohesive_energy_eV_per_atom": 5.53, "band_gap_eV": 0.0, "states_at_fermi_level_per_eV_per_atom": 0.58, "unenhanced_sommerfeld_coefficient_mJ_per_K2_per_mol_of_atoms": 1.38, "density_g_per_cm3": 16.77, "volume_Å3_per_atom": 15.44, "magnetic_order": "antiferromagnetic", "kind_of_order_is_decided_in_this_method": true, "net_moment_μB_per_formula_unit": 0.0, "formation_energy_with_spin_orbit_eV_per_atom": -0.319, "band_gap_with_spin_orbit_eV": 0.0, "states_at_fermi_level_with_spin_orbit_per_eV_per_atom": 0.61, "dimensions_of_bonding": 3, "is_polar": false, "nearest_neighbours_Å": {"Cr–Pt": 2.62, "V–Pt": 2.68, "Pt–Pt": 2.69}, "neighbours": {"V": "12 Pt (4 at 2.68, 4 at 2.71 and 4 at 2.77 Å) [cuboctahedron]", "Cr": "10 Pt at 2.62 to 2.81 Å", "Pt1": "2 Cr at 2.62 Å, 6 Pt (4 at 2.69 and 2 at 2.73 Å) and 2 V at 2.77 Å", "Pt2": "2 V at 2.68 Å, 8 Pt (2 at 2.73 and 6 at 2.75 Å) and 2 Cr at 2.79 Å [cuboctahedron]", "Pt3": "7 Pt (2 at 2.69, 3 at 2.75 and 2 at 2.77 Å), 3 Cr (2 at 2.69 and 1 at 2.81 Å) and 1 V at 2.71 Å"}, "shortest_distances_of_other_pairs_Å": {"Cr–Cr": 3.7, "V–V": 3.85, "V–Cr": 3.9}, "lowest_mixture_of_other_formulas": [{"formula": "VCrPt6", "space_group": "P4/mmm", "share_of_atoms": 0.727, "formation_energy_eV_per_atom": -0.446, "structure_is_from": "Alexandria"}, {"formula": "CrPt2", "space_group": "I4/mmm", "share_of_atoms": 0.273, "formation_energy_eV_per_atom": -0.413, "structure_is_from": "our own calculations"}], "energy_above_that_mixture_meV_per_atom": 100}, "structure": {"cell": {"a": 3.847, "b": 7.687, "c": 11.49}, "sites": [["V", "2a", 0, 0, 0], ["Cr", "4i", 0, 0, 0.339], ["Pt", "4h", 0, 0.2413, 0.5], ["Pt", "4j", 0.5, 0, 0.1626], ["Pt", "8l", 0, 0.2548, 0.1633]], "relaxed_in": "r²SCAN", "before_relaxation": {"source": "a calculated one from the Alexandria database", "space_group": "Immm", "cell": {"a": 3.891, "b": 7.559, "c": 11.657}, "sites": [["V", "2a", 0, 0, 0], ["Cr", "4i", 0, 0, 0.3318], ["Pt", "4h", 0, 0.2276, 0.5], ["Pt", "4j", 0.5, 0, 0.1591], ["Pt", "8l", 0, 0.2606, 0.1625]]}}, "run_times": {"relaxation_and_ground_state": ["The learned potential PET-OMat, first guess at the structure, which DFT may not use (11 atoms): 13 s on 4 vCPUs (AMD EPYC).", "Our DFT code, r²SCAN single point, 2 runs (11 atoms): 19 s (288 k-points, light settings) and 28 s (48 k-points, spin-polarised) on 4 vCPUs (Intel Xeon).", "Our DFT code, r²SCAN single point, 11 runs (spin-polarised): from 9 s (11 atoms, 288 k-points, light settings) to 48 s (22 atoms, 192 k-points, light settings) on 16 vCPUs, summing to 5.0 min.", "Our DFT code, r²SCAN relaxation, 3 runs (11 atoms, spin-polarised): from 41 s (288 k-points, 6 steps) to 58 s (540 k-points, 5 steps) on 16 vCPUs (Intel Xeon), summing to 2.5 min.", "Our DFT code, r²SCAN single point with band energies (11 atoms, 540 k-points, bands at 192 k-points, spin-polarised): 74 s on 16 vCPUs (Intel Xeon).", "Our DFT code, r²SCAN single point with density of states (11 atoms, 135 k-points, 1,080-point k-mesh for the density of states, spin-polarised): 38 s on 16 vCPUs (Intel Xeon).", "Our DFT code, r²SCAN+SOC single point with density of states (11 atoms, 135 k-points, 1,080-point k-mesh for the density of states): 1.8 min on 16 vCPUs (Intel Xeon).", "Together these used 3.1 vCPU-hours."]}}